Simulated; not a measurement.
{"material": "amorphous Sb₃₂Se₆₈", "nominal_atomic_percent": {"Sb": 32.0, "Se": 68.0}, "how_its_cells_were_made": "A learned potential (a NEP) made 4 melts of about 100 atoms. Molecular dynamics on the forces of r²SCAN+rVV10, by our DFT code at Γ and a low cutoff, cooled them from 1200 to 300 K at 14 K/ps, under 0.3 GPa. The same functional and build, without spin, then relaxed each glass's atoms and volume at 0 K. The load was chosen to bring six trial glasses near their measured densities when a learned potential cooled them. So fast a quench leaves more disorder than a real glass has, and keeps some of its melt's bonds. The composition may really crystallise or unmix.", "cell": "Number 4 of 4. One cell's values scatter about the glass's.", "atoms_in_the_cell": {"Sb": 32, "Se": 68}, "structure": {"method": "A quench on DFT's forces, last relaxed in r²SCAN+rVV10 by our DFT code.", "cubic_cell_side_angstrom": 14.62, "positions_angstrom": {"Sb": [[0.72, 13.5, 8.69], [6.31, 13.76, 14.41], [11.98, 10.5, 12.64], [12.25, 2.04, 5.16], [14.39, 8.85, 10.43], [10.63, 5.42, 4.75], [2.68, 6.56, 9.81], [12.0, 0.49, 0.92], [13.84, 8.06, 6.56], [11.94, 2.94, 9.93], [1.2, 8.13, 3.04], [8.75, 0.55, 4.71], [0.51, 5.45, 12.87], [8.07, 3.98, 9.51], [5.87, 8.62, 9.32], [9.62, 11.66, 1.88], [12.0, 14.21, 8.35], [8.04, 4.68, 1.75], [4.72, 13.27, 8.86], [4.31, 4.81, 12.82], [10.27, 9.26, 8.61], [5.2, 0.18, 5.14], [12.7, 5.02, 1.51], [4.68, 3.24, 7.62], [10.2, 3.12, 13.38], [3.56, 11.92, 12.43], [11.55, 11.65, 5.44], [2.58, 1.66, 14.24], [8.27, 7.2, 12.05], [3.12, 5.32, 4.36], [9.25, 13.15, 13.08], [6.71, 8.5, 2.16]], "Se": [[10.14, 1.81, 6.62], [13.17, 4.24, 6.43], [6.53, 6.38, 0.46], [8.19, 9.82, 7.09], [7.02, 1.69, 14.42], [12.02, 8.2, 11.32], [5.94, 8.36, 11.89], [8.66, 7.21, 9.45], [13.81, 10.06, 8.19], [6.87, 10.94, 4.27], [2.25, 4.49, 14.61], [10.29, 12.31, 7.63], [3.74, 12.46, 2.88], [10.24, 5.38, 0.27], [3.67, 13.65, 14.49], [0.17, 1.5, 8.35], [9.15, 1.2, 0.97], [3.52, 7.9, 4.21], [2.17, 10.99, 2.03], [12.65, 2.45, 13.95], [9.93, 10.13, 3.93], [0.11, 6.46, 9.44], [13.73, 10.57, 1.1], [0.05, 13.75, 3.24], [7.34, 12.78, 2.86], [5.62, 10.16, 0.49], [7.38, 4.73, 11.94], [11.92, 13.45, 13.57], [6.32, 5.21, 8.06], [3.44, 0.06, 7.06], [11.4, 4.78, 11.62], [3.37, 11.21, 7.96], [7.18, 10.82, 8.98], [8.23, 6.14, 3.84], [0.57, 5.74, 3.99], [1.1, 0.99, 4.53], [11.16, 8.19, 6.37], [3.52, 9.94, 9.92], [7.27, 13.97, 6.5], [6.54, 13.12, 11.95], [10.91, 13.8, 4.01], [14.5, 2.77, 10.32], [2.7, 4.82, 6.9], [11.71, 4.86, 8.17], [8.54, 9.59, 0.61], [13.35, 13.0, 10.26], [3.31, 9.74, 0.26], [5.7, 2.76, 5.26], [2.98, 13.92, 10.74], [0.01, 14.53, 1.09], [3.78, 1.96, 1.92], [1.7, 2.54, 2.97], [10.04, 0.23, 11.23], [0.91, 11.77, 12.53], [13.76, 13.62, 6.48], [10.84, 3.25, 3.24], [6.75, 1.75, 10.03], [2.31, 7.32, 12.35], [9.56, 10.86, 11.85], [3.06, 4.12, 10.62], [0.44, 9.9, 13.92], [14.59, 9.72, 4.73], [8.5, 0.3, 9.44], [13.82, 6.86, 14.59], [4.69, 2.17, 12.85], [4.58, 11.48, 4.84], [11.98, 6.94, 3.11], [11.53, 9.67, 0.52]]}}, "density": {"method": "The volume that r²SCAN+rVV10 gave in our DFT code, after its own quench.", "known_error": "It wasn't checked against measurements of glasses with Sb or Te.", "g_per_cm3": 4.92}, "thermal_conductivity": {"method": "Calculated by the harmonic theory of Allen and Feldman, in r²SCAN+rVV10 without spin, by our plane-wave PAW DFT code. That relaxed the cell's atoms again at its volume, to 0.003 eV/Å, and found its force constants by perturbation theory, at 300 eV and Γ. They were interpolated to 4×4×4 wavevectors, with the long-ranged forces of the Born charges. A mode's diffusivity sums its couplings to the others by the heat flux, and we gave that sum's delta function a Gaussian's standard deviation of 0.32 meV, which is four spacings of the lower half of the modes. The modes have Bose–Einstein statistics, and the structure is frozen at every temperature. Anharmonicity, the long free paths of sound waves, any electrons' heat and a film's interfaces are left out.", "known_error": "It usually reads low, and it failed its check on changes. For about 35 chalcogenide glasses and films at room temperature, it gave a median of about 0.75 of the measured value, and 0.6 to 1.15 for eight in ten. Most bulk selenides read about 0.7, as did Ge₂Sb₂Te₅, the best-measured film, while one laboratory's films and two Te-rich glasses mostly read high. It followed the changes among bulk Ge–Ga–Se glasses, but among like tellurides it did worse than assuming none. Other temperatures are unchecked, and many such glasses soften or crystallise below 600 K. Those checks were on cells that learned potentials had cooled, and none has tested cells that DFT cooled.", "cautions": ["Some of these results are doubtful; see the notes after them."], "at_300_k_w_per_m_k": 0.175, "along_x_y_and_z_at_300_k_w_per_m_k": [0.212, 0.154, 0.159], "by_temperature_w_per_m_k": {"100 K": 0.158, "150 K": 0.168, "200 K": 0.172, "250 K": 0.174, "300 K": 0.175, "400 K": 0.176, "500 K": 0.177, "600 K": 0.177}, "notes_on_the_results": {"cautions": ["In this cell, some interpolated modes away from Γ are imaginary, and are left out.", "In this cell, halving or doubling the Gaussian changes the value at 300 K by 14%.", "In this cell, halving or doubling the Gaussian changes the value at 100 K by 16%."]}}, "dielectric_response": {"method": "Perturbation theory in r²SCAN+rVV10 by our DFT code, on one shifted k-point, with the ions' part from the harmonic modes at Γ. One soft mode can dominate that part in a cell.", "known_error": "These weren't checked against measurements, and defect levels in a quenched cell's gap can inflate them. In 99 chalcogenide cells the electronic constant was a median 6% above that of a method in VASP, and the static one 9%. In this cell, the program warned that the k-points may be too few for this response.", "electronic_dielectric_constant": 10.2, "static_dielectric_constant": 21.5, "mean_born_charges_e": {"Sb": 3.12, "Se": -1.47}}, "run_times": ["r²SCAN+rVV10 relaxation, perturbation theory with a field and Allen–Feldman sums in our DFT code (100 atoms): 3,055 s on 16 vCPUs (Intel Xeon)."]}